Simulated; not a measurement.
{"formula": "TlCdVO4", "space_group": "P2_1/m", "property": "spin–orbit splittings at the band edges", "method": {"name": "r²SCAN with spin–orbit coupling", "program": "dft", "known_error": "In our tests on 11 semiconductors with no atom heavier than tellurium, r²SCAN's split-off energies were typically 5% under the measured ones (in Carrier and Wei, arXiv:cond-mat/0403409), while its gaps are usually too narrow, and its spin splittings have had only one test against measurement (Sakano et al., arXiv:1205.3005)."}, "notes": ["The bands, and so the gap, were made self-consistent with spin–orbit coupling, with no atom moved.", "The crystal has an inversion, which with time reversal keeps every level twofold, so no band's spins are split.", "Coordinates of k are in the reciprocal axes of the conventional cell.", "The remaining notes are on the crystal's structure and ground state.", "In our tests on thirteen oxides of pentavalent V, the gap in r²SCAN was from 13% narrower than the measured one to 30% wider, and more often wider."], "structure": {"cell": {"a": 5.814, "b": 5.771, "c": 7.215, "beta": 106.71}, "sites": [["Tl", "2e", 0.2248, 0.25, 0.4269], ["Cd", "2e", 0.3087, 0.25, 0.9397], ["V", "2e", 0.7733, 0.25, 0.8596], ["O", "2e", 0.9416, 0.25, 0.0905], ["O", "2e", 0.9579, 0.25, 0.7107], ["O", "4f", 0.4202, 0.5139, 0.1796]], "relaxed_in": "r²SCAN+rVV10", "starting_structure": "a calculated one from the Alexandria database"}, "values": {"r²SCAN_gap_without_the_coupling_eV": 3.09, "r²SCAN_gap_with_the_coupling_eV": 3.07, "valence_top_at": "near k = (0.5, 0.25, −0.5)", "conduction_bottom_at": "near k = (0.1, 0, 0.29)", "valence_spin_splitting_meV": 0, "valence_spin_splitting_coefficient_α_eV_Å": 0, "conduction_spin_splitting_meV": 0, "conduction_spin_splitting_coefficient_α_eV_Å": 0}, "ground_state": {"method": "r²SCAN+rVV10", "program": "dft", "energy_above_hull_meV_per_atom": 80, "magnetic_order": "none"}, "notes_on_the_results": {"notes": ["Without the coupling, neither edge is a threefold level that lies clear of the other bands, so no split-off energy is given."]}, "run_times": {"this_property": ["r²SCAN single point, 2 runs (14 atoms): 10 s (40 k-points) and 22 s (160 k-points) on 4 vCPUs (Intel Xeon).", "r²SCAN single point with band energies, 2 runs (14 atoms, 40 k-points): 7 s (bands at 59 k-points) and 13 s (bands at 115 k-points) on 16 vCPUs (Intel Xeon).", "r²SCAN single point with band energies (14 atoms, 40 k-points, bands at 27 k-points): 6 s on 4 vCPUs (AMD EPYC).", "r²SCAN+SOC single point with band energies (14 atoms, 40 k-points, with a search for the band edges over many further k-points): 8 s on 16 vCPUs (AMD EPYC).", "Together these used 10 vCPU-minutes."]}}